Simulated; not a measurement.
{"formula": "ZnNi7Fe16O32", "space_group": "P1", "property": "magnetic ground state among collinear orders", "method": {"name": "r²SCAN+U (U = 2.4 eV on Ni and 2.5 eV on Fe)", "program": "dft", "known_error": "On oxides and halides with a U in our tests, it told rightly whether a magnet has a net moment or is an antiferromagnet in 158 of 184, missed measured ordered moments by 0.3 μB on average, and gave an order to 10 of 11 that really have none. Its competing phases and elements may have used any of our builds. Put on one zero, their energies agreed within 0.13 meV per atom in nine of ten, but about one magnetic run in fifty ended in another state."}, "notes": ["The moments are spins alone, and a site's is that within a sphere whose radius is about 0.4 of its atom's shortest bond.", "A label such as Ni1 counts that element's sites, in the structure's order.", "In our tests on oxides, the gap in r²SCAN with a U missed measured ones by 0.5 eV on average, and was about as often too wide as too narrow."], "caution": "Some of these results are doubtful; see the notes after them.", "values": {"magnetic_order": "ferrimagnetic", "kind_of_order_is_decided_in_this_method": true, "net_moment_μB_per_formula_unit": 24.0, "magnetisation_T": 0.48, "site_moments_μB": {"Ni1": 1.65, "Ni2": 1.65, "Ni3": 1.65, "Ni4": 1.65, "Ni5": 1.65, "Ni6": 1.64, "Ni7": 1.65, "Fe1": 3.94, "Fe2": -3.72, "Fe3": -3.73, "Fe4": 3.92, "Fe5": 3.95, "Fe6": 3.96, "Fe7": 3.94, "Fe8": -3.71, "Fe9": -3.72, "Fe10": -3.73, "Fe11": -3.73, "Fe12": 3.95, "Fe13": 3.93, "Fe14": 3.95, "Fe15": 3.96, "Fe16": -3.72, "O1": 0.08, "O4": 0.07, "O5": 0.09, "O7": 0.27, "O8": 0.22, "O9": 0.14, "O10": 0.09, "O11": 0.1, "O12": 0.1, "O13": 0.1, "O14": 0.09, "O15": 0.08, "O16": 0.09, "O19": 0.03, "O20": 0.04, "O21": 0.03, "O22": 0.03, "O25": 0.27, "O26": 0.28, "O27": 0.09, "O28": 0.1, "O29": 0.09, "O30": 0.09, "O31": 0.08, "O32": 0.13}, "list_of_orders": [{"order": "the ground state's order (spins opposed in none of the Fe13–Ni7 pairs at 2.92 Å, none of the Fe7–Ni5 pairs at 2.93 Å and all of the Fe12–Fe8 pairs at 3.44 Å)", "energy_meV_per_magnetic_atom": -185}, {"order": "spins opposed in all of the Fe13–Ni7 pairs at 2.92 Å, none of the Fe7–Ni5 pairs at 2.93 Å and all of the Fe12–Fe8 pairs at 3.44 Å", "energy_meV_per_magnetic_atom": -119}, {"order": "spins opposed in all of the Fe13–Ni7 pairs at 2.92 Å, none of the Fe7–Ni5 pairs at 2.93 Å and none of the Fe12–Fe8 pairs at 3.44 Å", "energy_meV_per_magnetic_atom": -117}, {"order": "Fe opposed to Ni (spins opposed in all of the Fe13–Ni7 pairs at 2.92 Å, all of the Fe7–Ni5 pairs at 2.93 Å and none of the Fe12–Fe8 pairs at 3.44 Å)", "energy_meV_per_magnetic_atom": -52}, {"order": "parallel spins", "energy_meV_per_magnetic_atom": 0}]}, "structure": {"cell": {"a": 8.351, "b": 8.379, "c": 8.378, "alpha": 90.31, "beta": 90.03, "gamma": 90.04}, "sites": [["Zn", "1a", 0.0003, 0.0001, 0.0003], ["Ni", "1a", 0.1209, 0.6266, 0.1239], ["Ni", "1a", 0.122, 0.1251, 0.6216], ["Ni", "1a", 0.1215, 0.8752, 0.3725], ["Ni", "1a", 0.6211, 0.1251, 0.1232], ["Ni", "1a", 0.6215, 0.3757, 0.3728], ["Ni", "1a", 0.6217, 0.6263, 0.6222], ["Ni", "1a", 0.6213, 0.8758, 0.8728], ["Fe", "1a", 0.1207, 0.3738, 0.8726], ["Fe", "1a", 0.2423, 0.2486, 0.2469], ["Fe", "1a", 0.2422, 0.751, 0.7467], ["Fe", "1a", 0.3687, 0.8756, 0.1234], ["Fe", "1a", 0.3729, 0.122, 0.8716], ["Fe", "1a", 0.3718, 0.6266, 0.3725], ["Fe", "1a", 0.3754, 0.3748, 0.6193], ["Fe", "1a", 0.4995, 0.5015, 0.9982], ["Fe", "1a", 0.501, 0.0004, 0.4975], ["Fe", "1a", 0.7424, 0.7519, 0.2471], ["Fe", "1a", 0.7439, 0.2491, 0.7477], ["Fe", "1a", 0.867, 0.3749, 0.126], ["Fe", "1a", 0.8679, 0.6313, 0.8745], ["Fe", "1a", 0.8711, 0.1241, 0.3704], ["Fe", "1a", 0.8713, 0.8766, 0.6241], ["Fe", "1a", 0.9992, 0.5023, 0.498], ["O", "1a", 0.1129, 0.3792, 0.1136], ["O", "1a", 0.1124, 0.88, 0.6184], ["O", "1a", 0.1123, 0.1221, 0.3774], ["O", "1a", 0.113, 0.6161, 0.8756], ["O", "1a", 0.1306, 0.3737, 0.6307], ["O", "1a", 0.1315, 0.6281, 0.3695], ["O", "1a", 0.1345, 0.1391, 0.8644], ["O", "1a", 0.1352, 0.8657, 0.1321], ["O", "1a", 0.3654, 0.3706, 0.8653], ["O", "1a", 0.3696, 0.6312, 0.1306], ["O", "1a", 0.3706, 0.1339, 0.6289], ["O", "1a", 0.3706, 0.8676, 0.367], ["O", "1a", 0.3725, 0.382, 0.3795], ["O", "1a", 0.3727, 0.8823, 0.8789], ["O", "1a", 0.3733, 0.1186, 0.1145], ["O", "1a", 0.3734, 0.6176, 0.6155], ["O", "1a", 0.6108, 0.8797, 0.1181], ["O", "1a", 0.6115, 0.1228, 0.8766], ["O", "1a", 0.612, 0.6208, 0.3769], ["O", "1a", 0.6129, 0.3799, 0.6195], ["O", "1a", 0.6289, 0.3723, 0.1267], ["O", "1a", 0.6295, 0.6283, 0.8678], ["O", "1a", 0.6301, 0.1312, 0.3693], ["O", "1a", 0.6302, 0.871, 0.6268], ["O", "1a", 0.8646, 0.1385, 0.134], ["O", "1a", 0.8654, 0.8654, 0.8618], ["O", "1a", 0.869, 0.6324, 0.6302], ["O", "1a", 0.8697, 0.37, 0.3667], ["O", "1a", 0.8727, 0.6178, 0.1155], ["O", "1a", 0.873, 0.8827, 0.3805], ["O", "1a", 0.8741, 0.1191, 0.615], ["O", "1a", 0.8779, 0.3826, 0.879]], "relaxed_in": "r²SCAN+U (U = 2.4 eV on Ni and 2.5 eV on Fe)", "starting_structure": "a calculated one from the Open Quantum Materials Database"}, "ground_state": {"method": "r²SCAN+U", "program": "dft", "energy_above_hull_meV_per_atom": 3}, "notes_on_the_results": {"notes": ["By their coarse meshes of k-points, the list's energies can be several meV off.", "Spins are parallel out to 3.02 Å, and opposed in all of the Fe12–Fe8 pairs at 3.42 Å and in all of the Fe13–Fe8 pairs at 3.43 Å.", "This is the lowest state found from 49 collinear starts. The list's distances and energies, per Ni or Fe atom, are from rougher runs with fewer k-points, on the structure relaxed from parallel spins. With the two compared states relaxed and with the full k-points, this state lies 192 meV per Ni or Fe atom below parallel spins. The list leaves out further states, from −117 up."]}}